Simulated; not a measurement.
{"formula": "K2Ca2OsO6", "space_group": "C2/m", "property": "effective masses", "method": {"name": "r²SCAN without spin–orbit coupling or phonons, as the bare bands' conductivity masses, averaged over each edge's carriers at 300 K", "program": "The DFT code and BoltzTraP2 26.3.1"}, "notes": ["A carrier's mass is the harmonic mean over directions.", "The distance to the next band is the least at one k-point, among the states within 0.1 eV of the edge.", "Spin–orbit coupling on its heavy atoms can change the masses markedly.", "The moments are held in their order, which a real crystal may have lost at 300 K. Another order, even of nearly the same energy, can halve or double a heavy mass.", "Values are capped at 50 mₑ. A heavier mass is only rough, and the interpolation's noise can make it far too light.", "The remaining notes are on the crystal's structure and ground state.", "The magnetic orders were compared without spin–orbit coupling, which is strong on Os, and can change which is lowest.", "r²SCAN can choose the wrong magnetic order, or give one to a crystal that really has none."], "caution": "Some of these results are doubtful; see the notes after them.", "structure": {"cell": {"a": 5.825, "b": 9.711, "c": 6.491, "beta": 107.79}, "sites": [["K", "4g", 0, 0.1696, 0], ["Ca", "4h", 0, 0.3376, 0.5], ["Os", "2c", 0, 0, 0.5], ["O", "4i", 0.2227, 0, 0.3211], ["O", "8j", 0.1965, 0.1426, 0.674]], "relaxed_in": "r²SCAN", "starting_structure": "a calculated one from the Alexandria database"}, "values": {"electron_mass_mₑ": 30, "electron_masses_by_direction_mₑ": {"along b": 19, "at 2° from a": 22, "at 2° from the normal to the ab plane": "over 50"}, "electron_density_of_states_mass_mₑ": 17, "effective_density_of_conduction_states_at_300_K_per_cm3": 1.7e+21, "distance_to_the_next_conduction_band_of_its_spin_eV": 0.51, "hole_mass_mₑ": 6.7, "hole_masses_by_direction_mₑ": {"along a": 2.7, "along b": 15, "normal to the ab plane": "over 50"}, "hole_density_of_states_mass_mₑ": 7.3, "effective_density_of_valence_states_at_300_K_per_cm3": 5e+20, "distance_to_the_next_valence_band_of_its_spin_eV": 0.06}, "ground_state": {"method": "r²SCAN", "program": "dft", "energy_above_hull_meV_per_atom": 52, "magnetic_order": "antiferromagnetic"}, "notes_on_the_results": {"notes": ["Electrons: 19.3 mₑ along b, 22.1 at 2° from a and 310 at 2° from the normal to the ab plane, with a harmonic mean of 29.9. Their density-of-states mass, with all bands and valleys, is 16.8 mₑ. At the edge's own wavevector, the next band of its spin lies 0.64 eV higher. Among the states within 0.1 eV of the edge, that vertical distance falls to about 0.51 eV.", "Holes: 2.66 mₑ along a, 14.8 along b and 240 normal to the ab plane, with a harmonic mean of 6.70. Their density-of-states mass, with all bands and valleys, is 7.32 mₑ. At the edge's own wavevector, the next band of its spin lies 0.29 eV lower. Among the states within 0.1 eV of the edge, that vertical distance falls to about 0.06 eV.", "The gap of these bands, 0.28 eV, is well under HSE06's, 1.51, but HSE06 can overstate the gaps of such compounds, so either may be the nearer.", "The real crystal may be a metal, without these band edges.", "The magnetic cell is twice as large as the crystal's primitive cell. That folds the bands, so the next band can be the same one, brought from another wavevector.", "The remaining notes are on the crystal's structure and ground state.", "Without a U, the gap in r²SCAN of a compound with moments on an open d shell can be several times too narrow."], "on_the_method": {"known_error": "We have no test on magnets or on bands as narrow as its electrons' and holes', whose masses depend strongly on the functional, and whose real carriers often hop as small polarons."}}, "run_times": {"this_property": ["r²SCAN single point with band energies, 6 runs (22 atoms, 120 k-points, spin-polarised): from 20 s (bands at 1 k-point) to 2.4 min (bands at 320 k-points) on 16 vCPUs (Intel Xeon), summing to 9.0 min.", "BoltzTraP2, band interpolation and Boltzmann transport (22 atoms, 6 bands, 457 irreducible k-points): 5 s on 4 vCPUs (AMD EPYC).", "Together these used 2.4 vCPU-hours."]}}